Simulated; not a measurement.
{"formula": "DyAl3", "space_group": "R-3m", "property": "surface energy and work function", "of": {"face": "(1 0 -1 1)", "termination": "half a plane of DyAl, with Dy at 1.13 Å beneath it as cut"}, "method": {"name": "r²SCAN on a slab", "program": "our DFT code", "known_error": "In our r²SCAN tests, work functions were 0.2 eV too low on average and up to 0.7 (37 faces of 16 crystals), and five elements' mean surface energies within 21% of measurement; compounds' are untested."}, "notes": ["The surface stress is rough: in our test on one face of a metal, it went from 0.8 to 1.9 N/m with the mesh and the thickness.", "The cut leaves half of one plane on each side, and a face that ends in a whole plane can have very different values.", "The cut breaks 27.0 Dy–Al (3.01 to 3.09 Å) and 9.0 Al–Al (2.86 to 3.08 Å) bonds per nm², for the two new faces together.", "The slab is bare and stoichiometric. A learned potential (PET-OMat) chose its cut and starting positions, from which r²SCAN relaxed it. A reconstruction may have been missed, and no other thickness was tried.", "The remaining notes are on the crystal's structure and ground state.", "Dy is calculated as trivalent, with its 4f electrons held in the core, so their moment and levels are left out. Its PAW file is pslibrary's, regenerated with an added f projector that was set by agreement with VASP."], "structure": {"cell": {"a": 6.154, "c": 21.04}, "sites": [["Dy", "3a", 0, 0, 0], ["Dy", "6c", 0, 0, 0.218], ["Al", "9e", 0.5, 0, 0], ["Al", "18h", 0.1468, 0.8532, 0.5564]], "relaxed_in": "r²SCAN", "starting_structure": "a calculated one from the Materials Project", "slab": {"atoms": 48, "thickness_A": 10.3, "surface_cell": {"a": 6.15, "b": 14.47, "gamma": 90.0}}}, "values": {"surface_energy_J_per_m2": 1.31, "work_function_eV": 3.44, "tensile_surface_stress_averaged_over_directions_N_per_m": 1.4, "outer_atoms_move_out_from_slab_middle_A": {"Al": -0.34, "Dy": -0.09}}, "ground_state": {"method": "r²SCAN", "program": "our DFT code", "energy_above_hull_meV_per_atom": 0, "magnetic_order_without_4f_moments": "none"}, "notes_on_the_results": {"notes": ["Another cut of this face gives 1.33 J/m², as the mean of its two sides."]}, "run_times": {"this_property": ["The learned potential PET-OMat, first guess at the structure, which DFT may not use (12 atoms): 8 s on 4 vCPUs (Intel Xeon).", "The learned potential PET-OMat, screening and relaxations of candidate slabs, 3 runs (at most 112 atoms): from 37 s (1 face) to 3.6 min (12 faces) on 16 vCPUs (AMD EPYC), summing to 5.3 min.", "Our DFT code, r²SCAN relaxation in a fixed cell, 4 runs (cell with vacuum): from 12 s (24 atoms, 36 k-points, 5 steps) to 1.8 min (48 atoms, 18 k-points, 6 steps) on 16 vCPUs (Intel Xeon), summing to 3.7 min.", "Our DFT code, r²SCAN single point, 8 runs: from 9 s (24 atoms, 81 k-points, cell with vacuum) to 78 s (36 atoms, 63 k-points, cell with vacuum) on 16 vCPUs, summing to 5.6 min.", "Together these used 3.9 vCPU-hours.", "These runs were for 4 cuts of its faces together."]}}